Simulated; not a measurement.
{"fragment": "AlI", "formula": "AlI", "face": "θ-CuAl₂(001)", "about": "Part of a network of reactions for the thermal atomic layer deposition of CuAl2 on itself. The slab was cut from the crystal at rev-vdW-DF2's lattice (a = 6.044, c = 4.870 Å), and is 7.1 Å thick, with its lowest 55% of atoms held and Al outermost. In rev-vdW-DF2 it had the lowest surface energy of 29 endings of 9 low-index faces that aren't polar, each in its smallest cell, at chemical potentials midway between those of the film's equilibria with its two neighbouring solids. In rev-vdW-DF2's tests of this slab with Cl, CO and an adatom, a finer k-mesh than the energies' moved an energy of adsorption by up to 0.07 eV (5.8%), a wider cell (where the site was the same) by 0.02 eV (1.8%), and more held layers by 0.10 eV (8.0%), where the percentages are of those energies' mean size. The film is taken to be this form of the crystal, though it may grow in another, or be amorphous.", "method": "Plane-wave PAW DFT. rev-vdW-DF2 made the structures and vibrations, from starts that learned potentials proposed, and r²SCAN+rVV10, optB88-vdW and RPBE are single points on those structures. optB88-vdW is close kin to rev-vdW-DF2, so their agreement shows little, and RPBE has no dispersion, so it binds large fragments too weakly. A star marks what is adsorbed. Each fragment is alone in its cell on a clean face, where a film that grows is crowded and rough. Energies are electronic, with no zero-point energy unless they say so. The slab is Al64Cu24, with its lowest 48 atoms held, in a cell of 1.46 nm² by 25 Å, with a dipole correction. Its k-mesh is 3×3 for structures and 3×3 for energies, which are extrapolated from a Gaussian smearing of 0.2 eV. Each energy had a search for lower electronic states. rev-vdW-DF2's also tested for a magnet, and the other methods have spin only where it found one. Free molecules and solids were relaxed in rev-vdW-DF2 too, in cells and meshes of their own, and each method has one cutoff for them and the slab. Atoms count as bonded within 1.22 times the sum of their covalent radii plus 0.1 Å, and hollows of different stacking aren't told apart. Wavenumbers are with the slab held still, so by the reduced mass the stretch of a bond to one of its atoms is too low, by up to about half where that atom is much the lighter.", "search": "The learned potential PET-MAD relaxed 40 starts, which were made by docking it at random sites. It then tried 16 changes to the lowest. Another learned potential relaxed 48 more starts. DFT relaxed 5 of the proposed structures.", "known_errors": ["Against 9 binding energies of H, O and small molecules on Ru, Rh and Ir, derived from measurements, the mean absolute error was 0.33 eV (29% of the mean size) in rev-vdW-DF2, 0.49 (43%) in r²SCAN+rVV10, 0.33 (29%) in optB88-vdW and 0.29 (25%) in RPBE. In rev-vdW-DF2, all of them were too strong. RPBE's error is mostly that of NH₃ and two alkanes, which it binds too weakly or not at all. In rev-vdW-DF2, 7 differences between them of over 0.2 eV (0.61 on average) were 25% off, and 100% had the right sign. So rev-vdW-DF2 missed our pass mark (0.2 eV and 25%, with differences under 50% off and 85% right in sign). Trends between faces are barely tested. No measured case had a halogen, a precursor or a large ligand, or was on Mo or a compound.", "In all 26 whole reactions that were checked against tabulated enthalpies (of metal halides, carbonyls and RuO₄), all four methods put the way from the gaseous precursor to the film too far uphill, by a mean 1.6 to 1.9 eV a molecule (47% to 57% of the mean size). Their spread doesn't show this error, and how it's shared among the steps is unknown.", "A random 75 early fragments were searched again, about three times as hard and from another seed. In rev-vdW-DF2 that found a state over 0.1 eV lower (3% of a mean formation energy) in 6 of them, by at most 0.8 eV. The larger ones among them had had about 50 to 65 starts on PET-MAD, where later ones have 112."], "first_starts_that_became_something_else_on_PET-MAD": {"Al* + I*": 1}, "adsorption_energy_eV": {"reaction": "AlI(g) → AlI*", "rev-vdW-DF2": -1.92, "r²SCAN+rVV10": -2.22, "optB88-vdW": -1.86, "RPBE": -1.51, "range": "0.71 eV, 38% of their mean size (0.36 eV without RPBE)", "signs": "agree"}, "formation_energy_eV": {"reaction": "Al(solid) + HI(g) → AlI* + 0.5 H2(g)", "rev-vdW-DF2": -1.43, "r²SCAN+rVV10": -1.36, "optB88-vdW": -1.54, "RPBE": -1.11, "range": "0.43 eV, 32% of their mean size (0.18 eV without RPBE)", "signs": "agree"}, "desorption": {"about": "Whole, by detailed balance with an ideal gas, assuming that every collision sticks with no barrier, on 15 sites a nm². It may react sooner. The adsorbate's atoms vibrate harmonically on a rigid slab, with imaginary modes and those under 50 cm⁻¹ raised to that, which understates the entropy of what is loosely bound.", "°C": [200, 300, 400], "rev-vdW-DF2_zero_point_change_on_adsorbing_eV": 0.03, "free_energy_of_adsorption_at_10_Pa_eV": {"rev-vdW-DF2": [-0.71, -0.47, -0.23], "r²SCAN+rVV10": [-1.01, -0.76, -0.52], "optB88-vdW": [-0.65, -0.41, -0.17], "RPBE": [-0.3, -0.05, 0.19]}, "log10_rate_constant_per_s": {"rev-vdW-DF2": [-3.7, -0.3, 2.1], "r²SCAN+rVV10": [-6.9, -2.9, -0.2], "optB88-vdW": [-3.1, 0.2, 2.5], "RPBE": [0.7, 3.3, 5.1], "range": [7.6, 6.2, 5.3], "range_without_RPBE": [3.8, 3.1, 2.7]}}, "in_rev-vdW-DF2": {"bonded": "Al to 4 Al and 1 Cu; I to 1 Al", "bonds_to_the_slab_Å": {"Al1–Cu(s)": [2.62], "Al1–Al(s)": [2.67, 2.69, 2.75, 2.93], "I2–Al(s)": [2.82]}, "own_bonds_Å": {"Al1–I2": 2.8}, "bader_charge_e": -0.3, "bader_charges_e": {"Al1": 0.41, "I2": -0.71}, "work_function_eV": {"clean": 4.06, "with_it": 4.3}, "d_band_centre_of_the_bonded_atoms_when_clean_eV": -3.8, "largest_move_of_a_slab_atom_Å": 0.29, "wavenumbers_cm-1": "31 37 84 152 175 249", "poses_and_their_eV_above_it_on_the_structures_mesh": [["Al to 4 Al and 1 Cu; I to 1 Al", 0.0], ["Al to 3 Al", 0.22]], "structure_Å": "Al1 0.00 0.00 1.63; I2 -1.50 -1.96 2.94; Cu(s) -0.12 -0.21 -0.98; Al(s) 0.89 2.00 0.11; Al(s) 1.93 -1.25 0.23; Al(s) -2.16 0.88 0.18; Al(s) -1.08 -2.31 0.18"}, "run_times": ["a search for a fragment's poses with the learned potential PET-MAD (90 atoms): 160 s on 16 vCPUs (AMD EPYC).", "relaxations with a learned potential, and not DFT (90 atoms): 4 s on one shared H100.", "rev-vdW-DF2 relaxation of a slab, 6 runs (88 to 90 atoms): 45 to 401 s each on 16 vCPUs (AMD EPYC).", "rev-vdW-DF2 single point on a slab, with a search for lower electronic states, 3 runs (88 to 90 atoms): 29 to 326 s each on 16 vCPUs (AMD EPYC).", "r²SCAN+rVV10 single point on a slab, with a search for lower electronic states, 2 runs (88 to 90 atoms): 112 to 213 s each on 16 vCPUs (AMD EPYC).", "optB88-vdW single point on a slab, with a search for lower electronic states, 2 runs (88 to 90 atoms): 32 to 57 s each on 16 vCPUs (AMD EPYC).", "RPBE single point on a slab, with a search for lower electronic states, 2 runs (88 to 90 atoms): 34 to 66 s each on 16 vCPUs (AMD EPYC).", "rev-vdW-DF2 force constants of an adsorbate by finite differences in the DFT code (90 atoms): 405 s on 16 vCPUs (AMD EPYC)."]}